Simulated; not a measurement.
{"formula": "Ag3Cl2F3", "space_group": "Cm", "property": "orbital make-up of the electronic states", "method": {"name": "r²SCAN, with Löwdin's projections of the states", "program": "our DFT code", "known_error": "In our tests on 61 crystals, our DFT code and VASP agreed within 0.05 eV on a centre and 1 point on a share nine times in ten, but another choice of orbitals often changes a share by 10 to 60% of itself, and typically moves a centre by 0.1 eV, or by 0.3 for an early metal's d and 0.7 for a metal's p."}, "notes": ["Our DFT code projects the states on free atoms' orbitals, made orthogonal by Löwdin's method, and our own script averages over energy, so counts and shares are approximate.", "A shell's centre is the mean energy of the middle 80% of its filled states, over all its element's atoms, and its marks are the means around their 10% and 90% points. Its count includes its share of the bonds, so a formally empty shell has one too.", "What a shell has below the lowest energy that is counted, as in the 2s bands of N, O and F, is left out, so its count can be short.", "Energies are from the Fermi level, and states are counted down to −12 eV. A shell may have gaps between its marks, so its centre is a mean and needn't be a level. Weight in a distant band can pull a mark far out, and the centre too.", "Densities of states are of both spins, and are converged to about 5%, except beside narrow peaks and in dips. Those at the Fermi level are averaged over about 0.1 eV, so beside a steep edge they take in its tail.", "The rest of the states lies in shells that aren't named, such as most elements' outer s, or in no orbital, as between the atoms. Most metals' empty p shells aren't projected on, so their neighbours' counts and shares take in part of that weight.", "The remaining notes are on the crystal's structure and ground state.", "Without a U, r²SCAN can turn an insulating oxide or halide with moments into a metal.", "r²SCAN can give a metal moments that are too large, or that the real one lacks, and can choose the wrong order."], "caution": "The crystal's structure or ground state is in some doubt; see the notes after the results.", "values": {"filled_shells": {"Ag 4d": {"electrons_per_atom": 9.6, "centre_eV": -2.68, "lower_mark_eV": -5.0, "upper_mark_eV": -1.1}, "Cl 3p": {"electrons_per_atom": 5.4, "centre_eV": -3.25, "lower_mark_eV": -5.4, "upper_mark_eV": -1.1}, "F 2p": {"electrons_per_atom": 5.7, "centre_eV": -3.68, "lower_mark_eV": -5.4, "upper_mark_eV": -1.4}}, "states_at_the_fermi_level_per_eV_per_atom": 0.4, "mean_states_per_eV_per_atom_in_ranges_from_the_fermi_level": {"−1.5 to 0 eV": 0.7, "−0.3 to 0 eV": 0.39, "0 to 0.3 eV": 0.38, "0 to 1.5 eV": 0.17}, "shares_at_the_fermi_level_percent": {"Ag 4d": 50, "Cl 3p": 28, "F 2p": 19, "the rest": 3}, "states_at_the_fermi_level_per_eV_per_atom_of_its_element": {"Ag 4d": 0.54, "Cl 3p": 0.46, "F 2p": 0.2}}, "structure": {"cell": {"a": 11.38, "b": 5.025, "c": 11.157, "beta": 93.63}, "sites": [["Ag", "2a", 0, 0, 0], ["Ag", "2a", -0.0025, 0, 0.6537], ["Ag", "2a", 0.0693, 0, 0.3376], ["Ag", "2a", 0.6616, 0, 0.8467], ["Ag", "2a", 0.7008, 0, 0.5321], ["Ag", "2a", 0.7371, 0, 0.1847], ["Cl", "2a", 0.2336, 0, 0.1948], ["Cl", "2a", 0.511, 0, 0.9971], ["Cl", "2a", 0.517, 0, 0.6624], ["Cl", "2a", 0.8937, 0, 0.4453], ["F", "2a", 0.0845, 0, 0.8334], ["F", "2a", 0.1641, 0, 0.5028], ["F", "2a", 0.6328, 0, 0.3427], ["F", "2a", 0.7885, 0, 0.7154], ["F", "2a", 0.7868, 0, 0.9953], ["F", "2a", 0.9567, 0, 0.1854]], "relaxed_in": "r²SCAN", "starting_structure": "a calculated one from the Alexandria database"}, "ground_state": {"method": "r²SCAN", "program": "our DFT code", "energy_above_hull_meV_per_atom": 39, "magnetic_order": "ferrimagnetic", "kind_of_order_is_decided_in_this_method": false}, "notes_on_the_results": {"notes": ["Within 1.5 eV of the Fermi level the density of states, per eV and atom and averaged over about 0.1 eV, is highest (1.21) at the lower end of that range. Within 1.5 eV of the Fermi level it is lowest (0.000) at the upper end of that range.", "The remaining notes are on the crystal's structure and ground state.", "The magnetic order is undecided, since the lowest states are too close to rank with confidence."]}, "run_times": {"this_property": ["Our DFT code, r²SCAN single point with density of states, 2 runs (16 atoms, 1,176-point k-mesh for the density of states, spin-polarised): 4.8 min (256 k-points) and 15 min (720 k-points) on 16 vCPUs."]}}